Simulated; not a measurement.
{"formula": "Na3Mn2CrS6", "space_group": "C2/m", "property": "effective masses", "method": {"name": "r²SCAN without spin–orbit coupling or phonons, as the bare bands' conductivity masses, averaged over each edge's carriers at 300 K", "program": "The DFT code and BoltzTraP2 26.3.1", "known_error": "We have no test on magnets, whose masses depend strongly on the functional."}, "notes": ["A carrier's mass is the harmonic mean over directions.", "The distance to the next band is the least at one k-point, among the states within 0.1 eV of the edge.", "The masses are averaged over magnetic domains.", "The moments are held in their order, which a real crystal may have lost at 300 K. Another order, even of nearly the same energy, can halve or double a heavy mass.", "The remaining notes are on the crystal's structure and ground state.", "r²SCAN can choose the wrong magnetic order, or give one to a crystal that really has none."], "caution": "Some of these results are doubtful; see the notes after them.", "values": {"electron_mass_mₑ": 1.2, "electron_masses_by_direction_mₑ": {"along b": 0.94, "at 3° from [101]": 1.1, "at 8° from [10−1]": 2.1}, "electron_density_of_states_mass_mₑ": 1.6, "effective_density_of_conduction_states_at_300_K_per_cm3": 5.3e+19, "distance_to_the_next_conduction_band_of_its_spin_eV": 0.39, "hole_mass_mₑ": 1.8, "hole_masses_by_direction_mₑ": {"at 10° from a": 1.2, "along b": 1.7, "at 10° from the normal to the ab plane": 3.9}, "hole_density_of_states_mass_mₑ": 3.6, "effective_density_of_valence_states_at_300_K_per_cm3": 1.7e+20, "distance_to_the_next_valence_band_of_its_spin_eV": 0.14}, "structure": {"cell": {"a": 6.409, "b": 10.521, "c": 6.881, "beta": 109.4}, "sites": [["Na", "2a", 0, 0, 0], ["Na", "4g", 0, 0.3322, 0], ["Mn", "4h", 0, 0.1696, 0.5], ["Cr", "2d", 0, 0.5, 0.5], ["S", "4i", 0.2306, 0, 0.6911], ["S", "8j", 0.2186, 0.3329, 0.7103]], "relaxed_in": "r²SCAN", "starting_structure": "a calculated one from the Alexandria database"}, "ground_state": {"method": "r²SCAN", "program": "dft", "energy_above_hull_meV_per_atom": 22, "magnetic_order": "antiferromagnetic"}, "notes_on_the_results": {"notes": ["The gap of these bands, 0.25 eV, is well under HSE06's, 0.89, but HSE06 can overstate the gaps of such compounds, so either may be the nearer.", "The real crystal may be a metal, without these band edges.", "The magnetic cell is twice as large as the crystal's primitive cell. That folds the bands, so the next band can be the same one, brought from another wavevector.", "The remaining notes are on the crystal's structure and ground state.", "In its magnetic order, a distortion strains the crystal by up to 0.4% and shifts atoms by up to 0.03 Å, which is averaged out in the structure that is given.", "Calculated moments can open a gap as narrow as this crystal's in one that is really a metal, as r²SCAN's do in TaSe₂, though a real gap may also be wider."]}, "run_times": {"this_property": ["r²SCAN single point with band energies, 6 runs (24 atoms, 256 k-points, spin-polarised): from 41 s (bands at 1 k-point) to 3.4 min (bands at 320 k-points) on 16 vCPUs, summing to 12 min.", "BoltzTraP2, band interpolation and Boltzmann transport (24 atoms, 8 bands, 585 irreducible k-points): 7 s on 4 vCPUs (AMD EPYC).", "Together these used 3.3 vCPU-hours."]}}